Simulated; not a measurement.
{"series": "Defects between the atoms in 3C-SiC, at a charge of −1, as scatterers of heat", "what_changes": "the guest", "about": "These values are gathered from the members' own records, and the series may have further members that aren't given here. A pair of members is compared in the methods that have both. The methods disagree on it if two put it in opposite orders, each by more than any stated margin, and it's otherwise too close to tell if one is within that margin. Signs are counted likewise. A percentage is null where the mean size is within the margin. Agreement between methods doesn't show that they're right.", "quantities": [{"quantity": "the thermal resistivity that 1e20 defects per cm³ add at 300 K, in m K/kW", "methods_and_checks": ["Each value is from VASP's force constants in that method, our T-matrix for one defect, and phono3py's Boltzmann equation, with our own sum over the three lowest branches. HSE06 and PBEsol take part of their force constants from r²SCAN, so the three aren't independent. Scattering by free carriers is left out, and for dopants that give them the measured added resistivity is typically four times r²SCAN's. For other impurities r²SCAN's is typically off by a factor of 1.6, either way. Both missed our pass mark of 1.5. Defects nearly always lower the conductivity, so the tally of signs says little here."], "members": [{"member": "H", "r²SCAN": 1.2, "HSE06": 1.16, "PBEsol": 1.12}, {"member": "F", "r²SCAN": 1.37, "HSE06": 1.34, "PBEsol": 1.46}, {"member": "Co", "r²SCAN": 2.72, "HSE06": 2.64, "PBEsol": 3.01}], "agreement": {"all methods": {"on_each_member's_sign": {"agree": 3, "disagree": 0}, "on_each_pair's_order": {"agree": 3, "disagree": 0}}, "HSE06 against r²SCAN": {"on_each_member's_sign": {"agree": 3, "disagree": 0}, "on_each_pair's_order": {"agree": 3, "disagree": 0}, "mean_difference": -0.05, "mean_absolute_difference_as_percent_of_the_mean_size": 2.8, "mean_absolute_difference_in_changes_between_members_as_percent_of_their_mean_size": 3.3}, "PBEsol against r²SCAN": {"on_each_member's_sign": {"agree": 3, "disagree": 0}, "on_each_pair's_order": {"agree": 3, "disagree": 0}, "mean_difference": 0.1, "mean_absolute_difference_as_percent_of_the_mean_size": 8.7, "mean_absolute_difference_in_changes_between_members_as_percent_of_their_mean_size": 24.3}}}, {"quantity": "the fall in the conductivity, as a mean over directions, at 300 K with 1e20 defects per cm³, in per cent", "methods_and_checks": ["Each value is from VASP's force constants in that method, our T-matrix for one defect, and phono3py's Boltzmann equation, with our own sum over the three lowest branches. HSE06 and PBEsol take part of their force constants from r²SCAN, so the three aren't independent. Scattering by free carriers is left out, and for dopants that give them the measured added resistivity is typically four times r²SCAN's. For other impurities r²SCAN's is typically off by a factor of 1.6, either way. Both missed our pass mark of 1.5. Defects nearly always lower the conductivity, so the tally of signs says little here."], "members": [{"member": "H", "r²SCAN": 36.5, "HSE06": 37.5, "PBEsol": 34.1}, {"member": "F", "r²SCAN": 39.5, "HSE06": 40.8, "PBEsol": 40.3}, {"member": "Co", "r²SCAN": 56.5, "HSE06": 57.7, "PBEsol": 58.2}], "agreement": {"margin": 1.0, "all methods": {"on_each_member's_sign": {"agree": 3, "disagree": 0}, "on_each_pair's_order": {"agree": 3, "disagree": 0}}, "HSE06 against r²SCAN": {"on_each_member's_sign": {"agree": 3, "disagree": 0}, "on_each_pair's_order": {"agree": 3, "disagree": 0}, "mean_difference": 1.17, "mean_absolute_difference_as_percent_of_the_mean_size": 2.6, "mean_absolute_difference_in_changes_between_members_as_percent_of_their_mean_size": 1.5}, "PBEsol against r²SCAN": {"on_each_member's_sign": {"agree": 3, "disagree": 0}, "on_each_pair's_order": {"agree": 3, "disagree": 0}, "mean_difference": 0.0333, "mean_absolute_difference_as_percent_of_the_mean_size": 3.7, "mean_absolute_difference_in_changes_between_members_as_percent_of_their_mean_size": 20.5}}}]}